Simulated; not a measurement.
{"step": "Al(CH3)* + H* → Al* + CH4*", "face": "Mo(110)", "about": "Part of a network of reactions for the thermal atomic layer deposition of Mo on itself. The slab was cut from the crystal at rev-vdW-DF2's lattice (a = 3.149 Å), and is 6.7 Å thick, with its lowest 50% of atoms held. In rev-vdW-DF2's tests of this slab with Cl, CO and an adatom, a finer k-mesh than the energies' moved an energy of adsorption by up to 0.03 eV (1.5%), a wider cell (where the site was the same) by 0.02 eV (0.8%), and more held layers by 0.02 eV (0.9%), where the percentages are of those energies' mean size. ", "method": "Plane-wave PAW DFT in our DFT code. rev-vdW-DF2 made the structures and vibrations, from starts that learned potentials proposed, and r²SCAN+rVV10, optB88-vdW and RPBE are single points on those structures. optB88-vdW is close kin to rev-vdW-DF2, so their agreement shows little, and RPBE has no dispersion, so it binds large fragments too weakly. A star marks what is adsorbed. Each fragment is alone in its cell on a clean face, where a film that grows is crowded and rough. Energies are electronic, with no zero-point energy unless they say so. The slab is Mo64, with its lowest 32 atoms held, in a cell of 1.12 nm² by 27.5 Å, with a dipole correction. Its k-mesh is 2×2 shifted for structures and 3×3 for energies, which are extrapolated from a Gaussian smearing of 0.2 eV. Each energy had a search for lower electronic states. rev-vdW-DF2's also tested for a magnet, and the other methods have spin only where it found one. Wavenumbers are with the slab held still, so by the reduced mass the stretch of a bond to one of its atoms is too low, by up to about half where that atom is much the lighter. Reactants and products are each at their lowest found, and apart, from runs that aren't among those timed here. Atoms count as bonded within 1.22 times the sum of their covalent radii plus 0.1 Å, and hollows of different stacking aren't told apart.", "search": "The learned potential PET-MAD began 18 scans and 40 guesses with the bonds half made, and refined the lowest, which it also tried at 24 other places. Another learned potential climbed from 32 copies of the lowest tops. DFT tried 2 of the lowest paths, and a lower one may exist. Moves between sites and conformers are taken to be faster than the step. One calculator jumped between all these structures, which is the likely cause of any warning on its trajectory's energy.", "known_errors": ["Against 15 barriers of small molecules on Ru, Rh, Ir and NiAl, derived from measurements (three are those of functionals that match molecular beams, one of them RPBE), the mean absolute error was 0.41 eV (46% of the mean size) in rev-vdW-DF2, 0.50 (55%) in r²SCAN+rVV10, 0.35 (39%) in optB88-vdW and 0.16 (18%) in RPBE. On average rev-vdW-DF2 put the 7 from the gas 0.56 eV (77%) too low, the 5 splittings on the surface 0.29 eV (31%) too low and the 3 recombinations 0.28 eV (22%) too high. In rev-vdW-DF2, 29 differences between them of over 0.2 eV (0.87 on average) were 58% off, and 86% had the right sign. So rev-vdW-DF2 missed our pass mark (0.2 eV and 25%, with differences under 50% off and 85% right in sign). RPBE met it. Trends between faces are barely tested. No measured case had a halogen, a precursor or a large ligand, or was on Mo or a silicide.", "In all 26 whole reactions that were checked against tabulated enthalpies (of metal halides, carbonyls and RuO₄), all four methods put the way from the gaseous precursor to the film too far uphill, by a mean 1.6 to 1.9 eV a molecule (47% to 57% of the mean size). Their spread doesn't show this error, and how it's shared among the steps is unknown.", "A random 162 steps were searched again on PET-MAD alone, about three times as hard and from another seed. In rev-vdW-DF2 its top was over 0.1 eV lower (about 14% of a typical barrier) in 24, and that much higher in 11. Only 10 of the lower ones were converged saddles that lead to the products, and those were at most 0.5 eV lower.", "As a test of the program alone, VASP made r²SCAN+rVV10 single points on the same structures for 1099 steps of smaller fragments without spin. Its barriers differed from our DFT code's by a mean 0.004 eV (0.6% of their mean size), and by at most 0.03."], "outcome": "On the lowest proposed path DFT couldn't converge this step's saddle, so the barrier is only an estimate, which may be too high or too low. The top is no stationary point: DFT relaxed it with its reacting coordinates held where PET-MAD's path was highest, and with springs on any other bond within the adsorbate that was about to part. ", "reaction_energy_eV": {"rev-vdW-DF2": 0.69, "r²SCAN+rVV10": 0.83, "optB88-vdW": 0.66, "RPBE": 0.66, "range": "0.17 eV, 24% of their mean size (0.17 eV without RPBE)", "signs": "agree"}, "in_rev-vdW-DF2": {"apart": {"Al(CH3)*": "Al to 4 Mo", "H*": "H to 3 Mo", "Al*": "Al to 4 Mo", "CH4*": "no bond to the slab"}, "at_the_top": {"bonds_to_the_slab_Å": {"Al1–Mo(s)": [2.49, 2.65, 2.87, 3.05], "C2–Mo(s)": [2.31, 2.34, 2.55], "H5–Mo(s)": [2.07], "H6–Mo(s)": [1.92, 2.0, 2.04]}, "own_bonds_Å": {"C2–H3": 1.12, "C2–H4": 1.11, "C2–H5": 1.17}, "bader_charge_e": -0.26, "bader_charges_e": {"Al1": 0.47, "C2": -0.5, "H3": 0.04, "H4": 0.04, "H5": -0.02, "H6": -0.29}, "work_function_eV": {"clean": 4.84, "with_it": 4.42}, "d_band_centre_of_the_bonded_atoms_when_clean_eV": -0.21, "largest_move_of_a_slab_atom_Å": 0.12, "wavenumbers_cm-1": "101 129 196 238 286 311 331 419 516 780 995 1185 1239 1285 1376 2289 2719 2830"}}, "run_times": ["a search for a fragment's poses with the learned potential PET-MAD (69 atoms): 103 s on 16 vCPUs (AMD EPYC).", "a search for a step's saddles with the learned potential PET-MAD (70 atoms): 1,069 s on 16 vCPUs (AMD EPYC).", "rev-vdW-DF2 search for a saddle and its ends in our DFT code, with the learned potential PET-MAD choosing the steps, 2 runs (70 atoms): 1,387 to 14,579 s each on 16 vCPUs (Intel Xeon).", "rev-vdW-DF2 relaxation of a slab in our DFT code (64 atoms): 29 s on 16 vCPUs (AMD EPYC).", "rev-vdW-DF2 single point on a slab in our DFT code, with a search for lower electronic states, 3 runs (64 to 70 atoms): 26 to 769 s each on 16 vCPUs (AMD EPYC).", "r²SCAN+rVV10 single point on a slab in our DFT code, with a search for lower electronic states, 2 runs (64 to 70 atoms): 130 to 554 s each on 16 vCPUs (AMD EPYC, Intel Xeon).", "optB88-vdW single point on a slab in our DFT code, with a search for lower electronic states, 2 runs (64 to 70 atoms): 62 to 244 s each on 16 vCPUs (AMD EPYC, Intel Xeon).", "RPBE single point on a slab in our DFT code, with a search for lower electronic states, 2 runs (64 to 70 atoms): 35 to 74 s each on 16 vCPUs (AMD EPYC).", "searches for saddles and their ends with a learned potential, and not DFT (70 atoms): 30 s on one shared H100.", "rev-vdW-DF2 force constants of an adsorbate by finite differences in our DFT code (70 atoms): 561 s on 16 vCPUs (AMD EPYC)."]}